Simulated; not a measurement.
{"formula": "Cu7Ag", "space_group": "Cmmm", "property": "orbital make-up of the electronic states", "method": {"name": "r²SCAN, with Löwdin's projections of the states", "program": "our DFT code", "known_error": "In our tests on 61 crystals, our DFT code and VASP agreed within 0.05 eV on a centre and 1 point on a share nine times in ten, but another choice of orbitals often changes a share by 10 to 60% of itself, and typically moves a centre by 0.1 eV, or by 0.3 for an early metal's d and 0.7 for a metal's p."}, "notes": ["Our DFT code projects the states on free atoms' orbitals, made orthogonal by Löwdin's method, and our own script averages over energy, so counts and shares are approximate.", "A shell's centre is the mean energy of the middle 80% of its filled states, over all its element's atoms, and its marks are the means around their 10% and 90% points. Its count includes its share of the bonds, so a formally empty shell has one too.", "Energies are from the Fermi level, and states are counted down to −12 eV. A shell may have gaps between its marks, so its centre is a mean and needn't be a level. Weight in a distant band can pull a mark far out, and the centre too.", "Densities of states are of both spins, and are converged to about 5%, except beside narrow peaks and in dips. Those at the Fermi level are averaged over about 0.1 eV, so beside a steep edge they take in its tail."], "caution": "Some of these results are doubtful; see the notes after them.", "values": {"filled_shells": {"Cu 3d": {"electrons_per_atom": 9.8, "centre_eV": -2.91, "lower_mark_eV": -4.4, "upper_mark_eV": -1.8}, "Ag 4d": {"electrons_per_atom": 9.8, "centre_eV": -5.5, "lower_mark_eV": -6.4, "upper_mark_eV": -2.9}}, "states_at_the_fermi_level_per_eV_per_atom": 0.28, "mean_states_per_eV_per_atom_in_ranges_from_the_fermi_level": {"−1.5 to 0 eV": 0.33, "−0.3 to 0 eV": 0.29, "0 to 0.3 eV": 0.28, "0 to 1.5 eV": 0.26}, "shares_at_the_fermi_level_percent": {"Cu 3d": 30, "Ag 4d": 2, "the rest": 68}, "states_at_the_fermi_level_per_eV_per_atom_of_its_element": {"Cu 3d": 0.096, "Ag 4d": 0.054}}, "structure": {"cell": {"a": 5.189, "b": 10.359, "c": 3.631}, "sites": [["Cu", "2a", 0, 0, 0], ["Cu", "4i", 0, 0.2456, 0], ["Cu", "8q", 0.2419, 0.1298, 0.5], ["Ag", "2b", 0.5, 0, 0]], "relaxed_in": "r²SCAN", "starting_structure": "a calculated one from the Open Quantum Materials Database"}, "ground_state": {"method": "r²SCAN", "program": "our DFT code", "energy_above_hull_meV_per_atom": 57, "magnetic_order": "none"}, "notes_on_the_results": {"notes": ["Within 1.5 eV of the Fermi level the density of states, per eV and atom and averaged over about 0.1 eV, is highest (0.52) at the lower end of that range. Within 1.5 eV of the Fermi level it is lowest (0.24) at +1.15 eV.", "The rest of the states lies in shells that aren't named, such as most elements' outer s, or in no orbital, as between the atoms. At the Fermi level it is so large that the named shells are a poor description. Most metals' empty p shells aren't projected on, so their neighbours' counts and shares take in part of that weight.", "The remaining notes are on the crystal's structure and ground state.", "Another structure of this formula, one from OQMD in space group Pmmm, lies 6 meV per atom below the crystal."]}, "run_times": {"this_property": ["Our DFT code, r²SCAN single point with density of states (8 atoms, 640 k-points, 3,528-point k-mesh for the density of states): 28 s on 16 vCPUs (AMD EPYC)."]}}